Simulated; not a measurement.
{"formula": "CsAuI4", "space_group": "C2/c", "property": "Mössbauer parameters", "of": {"nucleus": "197Au"}, "method": {"name": "r²SCAN+rVV10", "program": "dft", "known_error": "Those of linear gold(I) were 11 to 38% too small, and those of square-planar gold(III) up to 1.9 mm/s off, most of all where the measured one is near zero."}, "notes": ["Spin–orbit coupling is left out, which can move the gradients at and beside Au and I. In our tests it moved some heavy elements' by next to nothing, and Bi's in Bi₂Se₃ by over half.", "The remaining notes are on the crystal's structure and ground state.", "In our tests on compounds of Rh, Ir, Pd, Pt or Au with oxygen or a halogen, the gap in r²SCAN+rVV10 was typically 30 to 50% narrower than HSE06's, which may itself be too wide.", "With spin–orbit coupling a gap in r²SCAN+rVV10 is usually too narrow, so it needn't be nearer the real one than the gap without."], "values": {"sites": {"Au": {"isomer_shift_mm_per_s": null, "quadrupole_splitting_mm_per_s": 1.19, "Vzz_1e21_V_per_m2": 11.0, "asymmetry": 0.33, "Vzz_axis": "at 90° to its shortest bond (to I)"}}}, "structure": {"cell": {"a": 13.878, "b": 6.704, "c": 11.193, "beta": 99.53}, "sites": [["Cs", "4e", 0, 0.2443, 0.25], ["Au", "4c", 0.25, 0.25, 0], ["I", "8f", 0.0596, 0.2526, 0.9241], ["I", "8f", 0.2287, 0.0485, 0.6512]], "relaxed_in": "r²SCAN+rVV10", "starting_structure": "a guess, made by putting other elements into another crystal's structure, and relaxing or resizing it with learned potentials"}, "ground_state": {"method": "r²SCAN+rVV10", "program": "dft", "energy_above_hull_meV_per_atom": 18, "magnetic_order": "none"}, "notes_on_the_results": {"notes": ["The parameters are for atoms at rest. Velocities are for the γ ray of 77.3 keV. The splitting has the sign of eQVzz, for the ground level's tabulated quadrupole moment Q of +547 mb (Stone, IAEA, INDC(NDS)-0833, 2021).", "At Au the isomer shift comes out as +0.85 mm/s.", "By Löwdin's projections in the DFT code, Au's d orbitals hold 9.51 electrons, and dxy + dx²−y² − (dxz + dyz)/2 − dz² is −0.38, with z along the axis of Vzz. These counts move charge from anions to cations, so they compare only between sites with like neighbours, and to about 0.03 electron. A positive imbalance makes Vzz more positive, but uneven p orbitals, which aren't counted, often outweigh it.", "The isomer shift is against a source in Pt, from the density at the nucleus by a straight line that is fitted to the measured shifts of 12 sites. It misses those by nearly a fifth of their range, so the shift isn't given as a value."]}, "run_times": {"this_property": ["r²SCAN+rVV10 single point with electric field gradients (12 atoms, 100 k-points): 21 s on 4 vCPUs (Intel Xeon).", "r²SCAN+rVV10 single point (12 atoms, 100 k-points): 27 s on 16 vCPUs (Intel Xeon).", "Together these used 8.6 vCPU-minutes."]}}